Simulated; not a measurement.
{"formula": "Sc8N5", "space_group": "R-3m", "property": "shifts of the vibrations at Γ with pressure", "method": {"name": "harmonic modes at Γ, from force constants by perturbation theory in r²SCAN, in cells with 2% less and more volume, with the shape and atoms relaxed", "program": "The DFT code, with our own scripts for the modes and their slopes", "known_error": "In our only test on a metal, Sb, the slope was nearly twice the measured one, while in 14 insulators without moments, half of 62 measured slopes, all under 10 cm⁻¹ per GPa, were met within 0.4."}, "notes": ["A Grüneisen parameter is −d ln ν/d ln V, and a slope is that times the frequency over the bulk modulus, both at zero pressure and 0 K.", "Under 50 cm⁻¹ neither a Grüneisen parameter nor a slope counts as a value, since a small error in the forces can change them much.", "In our tests, two codes' Grüneisen parameters differed by up to 0.15 for lines above 170 cm⁻¹, and mostly by up to 0.4 for those from 90 to 150, and none under 90 was compared. For a line near 90 cm⁻¹ that pressure softens fast, they were −5.9 and −4.4.", "In our tests on 20 non-magnetic metals in r²SCAN, 1.5 times the k-points along each axis changed the highest line's Grüneisen parameter by 3% or less in 18, and by 10 and 14% in the other two.", "The k-points can move a metal's low modes far: in our tests a denser mesh raised one by half in one metal, and made a large imaginary one real in another."], "caution": "Some of these results are doubtful; see the notes after them.", "values": {"highest_mode_slope_cm-1_per_GPa": 4.6, "highest_mode_gruneisen_parameter": 0.97, "least_gruneisen_parameter_of_modes_from_50_cm-1": 0.95, "modes": [{"frequency_cm-1": 43, "symmetry": "Eu", "allowed_in": "infrared", "gruneisen_parameter": null, "slope_cm-1_per_GPa": null, "kinetic_energy_and_motion": "Sc 84%, N 16%"}, {"frequency_cm-1": 53, "symmetry": "Eg", "allowed_in": "Raman", "gruneisen_parameter": 1.9, "slope_cm-1_per_GPa": 0.8, "kinetic_energy_and_motion": "Sc 86%"}, {"frequency_cm-1": 105, "symmetry": "A2u", "allowed_in": "infrared", "gruneisen_parameter": 2.2, "slope_cm-1_per_GPa": 1.9, "kinetic_energy_and_motion": "Sc 86%"}, {"frequency_cm-1": 111, "symmetry": "Eg", "allowed_in": "Raman", "gruneisen_parameter": 1.3, "slope_cm-1_per_GPa": 1.2, "kinetic_energy_and_motion": "Sc 86%"}, {"frequency_cm-1": 125, "symmetry": "A1g", "allowed_in": "Raman", "gruneisen_parameter": 2.0, "slope_cm-1_per_GPa": 2.1, "kinetic_energy_and_motion": "Sc 89%"}, {"frequency_cm-1": 182, "symmetry": "Eu", "allowed_in": "infrared", "gruneisen_parameter": 1.29, "slope_cm-1_per_GPa": 1.9, "kinetic_energy_and_motion": "Sc 92%"}, {"frequency_cm-1": 201, "symmetry": "A1g", "allowed_in": "Raman", "gruneisen_parameter": 1.51, "slope_cm-1_per_GPa": 2.5, "kinetic_energy_and_motion": "Sc 88%"}, {"frequency_cm-1": 209, "symmetry": "Eu", "allowed_in": "infrared", "gruneisen_parameter": 0.95, "slope_cm-1_per_GPa": 1.6, "kinetic_energy_and_motion": "Sc 100%"}, {"frequency_cm-1": 213, "symmetry": "Eg", "allowed_in": "Raman", "gruneisen_parameter": 0.96, "slope_cm-1_per_GPa": 1.7, "kinetic_energy_and_motion": "Sc 100%"}, {"frequency_cm-1": 231, "symmetry": "Eg", "allowed_in": "Raman", "gruneisen_parameter": 1.28, "slope_cm-1_per_GPa": 2.4, "kinetic_energy_and_motion": "Sc 100%"}, {"frequency_cm-1": 289, "symmetry": "A2u", "allowed_in": "infrared", "gruneisen_parameter": 1.26, "slope_cm-1_per_GPa": 3.0, "kinetic_energy_and_motion": "Sc 91%"}, {"frequency_cm-1": 312, "symmetry": "A2u", "allowed_in": "infrared", "gruneisen_parameter": 1.24, "slope_cm-1_per_GPa": 3.2, "kinetic_energy_and_motion": "Sc 93%"}, {"frequency_cm-1": 325, "symmetry": "A1g", "allowed_in": "Raman", "gruneisen_parameter": 1.25, "slope_cm-1_per_GPa": 3.3, "kinetic_energy_and_motion": "Sc 99%"}, {"frequency_cm-1": 381, "symmetry": "A2u", "allowed_in": "infrared", "gruneisen_parameter": 1.08, "slope_cm-1_per_GPa": 3.4, "kinetic_energy_and_motion": "N 73%, Sc 27%; stretches Sc–N"}, {"frequency_cm-1": 403, "symmetry": "A2u", "allowed_in": "infrared", "gruneisen_parameter": 1.19, "slope_cm-1_per_GPa": 3.9, "kinetic_energy_and_motion": "N 88%; stretches Sc–N"}, {"frequency_cm-1": 412, "symmetry": "A1g", "allowed_in": "Raman", "gruneisen_parameter": 1.13, "slope_cm-1_per_GPa": 3.8, "kinetic_energy_and_motion": "N 71%, Sc 29%; stretches Sc–N"}, {"frequency_cm-1": 416, "symmetry": "A1g", "allowed_in": "Raman", "gruneisen_parameter": 0.99, "slope_cm-1_per_GPa": 3.4, "kinetic_energy_and_motion": "Sc 81%, N 19%"}, {"frequency_cm-1": 450, "symmetry": "Eu", "allowed_in": "infrared", "gruneisen_parameter": 1.27, "slope_cm-1_per_GPa": 4.7, "kinetic_energy_and_motion": "N 82%, Sc 18%; stretches Sc–N"}, {"frequency_cm-1": 454, "symmetry": "Eg", "allowed_in": "Raman", "gruneisen_parameter": 1.25, "slope_cm-1_per_GPa": 4.7, "kinetic_energy_and_motion": "N 86%; stretches Sc–N"}, {"frequency_cm-1": 474, "symmetry": "Eg", "allowed_in": "Raman", "gruneisen_parameter": 1.08, "slope_cm-1_per_GPa": 4.2, "kinetic_energy_and_motion": "N 86%; stretches Sc–N"}, {"frequency_cm-1": 475, "symmetry": "Eu", "allowed_in": "infrared", "gruneisen_parameter": 1.05, "slope_cm-1_per_GPa": 4.1, "kinetic_energy_and_motion": "N 86%; stretches Sc–N"}, {"frequency_cm-1": 480, "symmetry": "Eu", "allowed_in": "infrared", "gruneisen_parameter": 1.13, "slope_cm-1_per_GPa": 4.5, "kinetic_energy_and_motion": "N 91%; stretches Sc–N"}, {"frequency_cm-1": 499, "symmetry": "A1g", "allowed_in": "Raman", "gruneisen_parameter": 1.01, "slope_cm-1_per_GPa": 4.2, "kinetic_energy_and_motion": "N 87%; stretches Sc–N"}, {"frequency_cm-1": 579, "symmetry": "A2u", "allowed_in": "infrared", "gruneisen_parameter": 0.97, "slope_cm-1_per_GPa": 4.6, "kinetic_energy_and_motion": "N 93%; stretches Sc–N"}], "bulk_modulus_GPa": 122, "percent_change_of_axes_for_1_percent_of_volume": {"a": 0.29, "c": 0.43}}, "structure": {"cell": {"a": 3.213, "c": 63.502}, "sites": [["Sc", "6c", 0, 0, 0.0593], ["Sc", "6c", 0, 0, 0.1895], ["Sc", "6c", 0, 0, 0.3137], ["Sc", "6c", 0, 0, 0.4388], ["N", "3a", 0, 0, 0], ["N", "6c", 0, 0, 0.1247], ["N", "6c", 0, 0, 0.3751]], "relaxed_in": "r²SCAN", "starting_structure": "a calculated one, made by putting other elements into a structure from the Materials Project or the Crystallography Open Database and relaxing it with the learned potential PET-OMat"}, "ground_state": {"method": "r²SCAN", "program": "dft", "energy_above_hull_meV_per_atom": 28, "magnetic_order": "none"}, "notes_on_the_results": {"notes": ["If it's really a metal, free electrons largely hide the infrared lines.", "A separate calculation of its harmonic spectrum, by frozen waves, found no imaginary mode at its own wavevectors."]}, "run_times": {"this_property": ["r²SCAN relaxation in a fixed cell, 5 runs (13 atoms, 512 k-points): from 16 s (2 steps) to 31 s (3 steps) on 16 vCPUs (Intel Xeon), summing to 1.7 min.", "r²SCAN DFPT Γ-point phonons with their ground state, 3 runs (13 atoms, 512 k-points): 19 to 43 min each on 16 vCPUs, summing to 1.7 h.", "Together these used 28 vCPU-hours."]}}